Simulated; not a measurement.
{"formula": "Ti3Co2Rh", "space_group": "P4/mmm", "property": "magnetic moments under pressure", "method": {"name": "r²SCAN, from cells of slightly less and more volume with the shape and atoms relaxed, at 0 K", "program": "dft", "known_error": "In our tests of r²SCAN on three strongly magnetic metals, the net moment's fall with pressure was within 12% of the measured one in two of them, but three times too small in YFe₂, and in 29 crystals whose d ln m/d ln V was 1 or more, another meta-GGA found no magnetic order in half, and typically differed by a factor of two in the rest."}, "notes": ["The remaining notes are on the crystal's structure and ground state.", "r²SCAN can give a metal moments that are too large, or that the real one lacks, and can choose the wrong order."], "values": {"log_moment_slope_with_log_volume": 1.76, "hydrostatic_bulk_modulus_GPa": 177}, "structure": {"cell": {"a": 3.019, "c": 9.1}, "sites": [["Ti", "1a", 0, 0, 0], ["Ti", "2g", 0, 0, 0.3238], ["Co", "2h", 0.5, 0.5, 0.1655], ["Rh", "1d", 0.5, 0.5, 0.5]], "relaxed_in": "r²SCAN", "starting_structure": "a calculated one from the Alexandria database"}, "ground_state": {"method": "r²SCAN", "program": "dft", "energy_above_hull_meV_per_atom": 0, "magnetic_order": "ferromagnetic"}, "notes_on_the_results": {"notes": ["With 2% less and more volume (steps of 0.02 in ln V), and the shape and atoms relaxed, in the same magnetic order, the pressure changes by +3.69 and −3.38 GPa, which is a bulk modulus of 177 GPa. Each 1% of volume changes a by 0.34% and c by 0.31%.", "The integral of the spin density's size, which is 0.63 μB per atom, changes by −3.36% when squeezed and by +3.66% when stretched, so d ln m/d ln V is 1.76. The net moment changes by +0.007 and −0.008 μB per formula unit."]}, "run_times": {"this_property": ["r²SCAN relaxation in a fixed cell, 5 runs (6 atoms, 1,024 k-points, spin-polarised): from 10 s (1 step) to 15 s (3 steps) on 16 vCPUs (AMD EPYC), summing to 62 s."]}}